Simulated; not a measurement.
{"formula": "Rb3Ta2AsS11", "space_group": "Cc", "property": "a calculation that gave no result", "of": "the gap's shift by zero-point motion and by warming, and its slope", "method": {"name": "the gap with temperature, starting from the crystal as relaxed in r²SCAN+rVV10", "program": "Our DFT code for the ground state", "settings": {"functional": "PBEsol"}, "in_general": "Second-order perturbation theory (Allen, Heine and Cardona, non-adiabatic) shifts the ground state's band edges by PBEsol's or r²SCAN's harmonic phonons, corrected for long polar waves. Thermal expansion comes from a learned potential, which relaxes the crystal itself, and its effect from the ground state's method. Anharmonicity, spin–orbit coupling and excitons are omitted. PBE's zero-point shifts mostly lie within 25% of measured ones (Miglio and others, 2020), and slopes are usually too gentle. A run that names no functional takes r²SCAN where the tool allows that for the crystal, and otherwise PBEsol. In our tests on 15 crystals, r²SCAN's zero-point shifts were 40% over measured ones at the median. PBEsol's shifts are ABINIT's or Quantum ESPRESSO 7.5's, with our own pseudopotentials. r²SCAN's are VASP's, from displaced supercells. Our scripts join the sums and work out α, the expansion, supercells' force constants and, outside ABINIT, the longest waves."}, "notes": ["Its times may leave out other runs that it had begun."], "structure": {"cell": {"a": 14.492, "b": 12.793, "c": 9.602, "beta": 99.45}, "sites": [["Rb", "4a", 0, 0.0655, 0], ["Rb", "4a", 0.1175, 0.4188, 0.7573], ["Rb", "4a", 0.2478, 0.0782, 0.6701], ["Ta", "4a", 0.1998, 0.2303, 0.2773], ["Ta", "4a", 0.3851, 0.2928, 0.091], ["As", "4a", 0.4656, 0.1568, 0.8296], ["S", "4a", 0.0317, 0.1672, 0.681], ["S", "4a", 0.0959, 0.3047, 0.074], ["S", "4a", 0.1177, 0.3424, 0.4293], ["S", "4a", 0.1328, 0.0826, 0.3308], ["S", "4a", 0.202, 0.2085, 0.0217], ["S", "4a", 0.2986, 0.4566, 0.0359], ["S", "4a", 0.3052, 0.4057, 0.2415], ["S", "4a", 0.332, 0.2509, 0.473], ["S", "4a", 0.3658, 0.1673, 0.3024], ["S", "4a", 0.3997, 0.3151, 0.8379], ["S", "4a", 0.4012, 0.1032, 0.0196]], "relaxed_in": "r²SCAN+rVV10", "starting_structure": "a measured one from the Crystallography Open Database"}, "notes_on_the_results": {"notes": ["On the meshes that this cell's shape and symmetry call for, the gap with temperature could outlast the 20 hours that a run is given here."]}}